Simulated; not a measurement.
{"material": "amorphous Al₁O₀.₆N₀.₆ on Si₃Ge", "family": "amorphous insulators on silicon, germanium and other cubic channels", "design": {"channel": "Si3Ge", "host": "Al", "guest": "Al", "share": 0.5, "nitrogen": 0.5}, "what": "one periodic stack of amorphous Al₁O₀.₆N₀.₆ and Si₃Ge(001), with two interfaces", "formula": "Al71Ge24N49O49Si64", "method": "A stack is periodic, with two abrupt interfaces on Si₃Ge(001), and has no native oxide, interlayer, hydrogen or fixed charge. The insulator has just enough extra anions to take the electrons of the faces' cut bonds. The channel is an unstrained, ordered cell of eight atoms, and not a random alloy. The insulator was melted and quenched between the faces by the learned potential PET-MAD, with every mass set to 25 u, under restraints that keep the channel whole, its back bonds free of anions, the anions apart and the film unpolarised. Then r²SCAN relaxed it for up to about eight steps at one k-point, with the channel's inner planes held, and lined up the two sides by the potentials at their atoms. The insulator's edges are medians over 6 cells of the glass alone, which PET-MAD quenched and r²SCAN relaxed. They are from PBE0 with 1/ε∞ of exact exchange, in one snapshot of PET-MAD's zero-point and 300 K vibrations. The channel's edges are HSE06's at r²SCAN's lattice, with the valence edge raised as spin–orbit coupling raises r²SCAN's. The code is our DFT code, but for the channel's lattice and spin–orbit shift and the glass's ε∞, which are VASP's.", "check_against_measurements": {"summary": "This method failed its check, against internal photoemission from one group on 12 channels and photoemission from seven groups on silicon. Between channels, a change in the insulator's conduction edge over the channel's valence edge was 0.68 eV off (root mean square), where 0.5 was allowed and predicting no change gives 0.70. A change of insulator was 0.69 eV off for electrons, against 0.64, and 0.87 for holes, against 0.92. Without silica, both were about twice as far off as predicting no change. Against internal photoemission, the conduction edges of insulators other than silica lay 0.5 eV too low on silicon, on average, and 0.5 eV too high on germanium. Barriers for holes were 0.7 eV too high on average, and Al₂O₃'s and HfO₂'s on silicon 0.9 to 2.3 eV too high. Nine of the alloy channels weren't compared, SiGe among them. The channel's gap, which the barrier for electrons subtracts, is unchecked, as are the density, the permittivity and the bonds.", "properties": {}}, "caveats": ["The potential feels no long-range field, and it sets where the ions near the interface end up, and so the interface's dipole. Melting eight pairs again in r²SCAN moved their mean barriers by up to 0.7 eV, and the standard errors leave that out.", "A stack has a gap if r²SCAN gives it over 0.3 eV at its one k-point. The others are averaged in, and the mean is unsound if they are the majority.", "By our own rule, a cell is partly crystallised if its cations' strongest Bragg peak is over half a perfect crystal's. Glassy ones have 0.15 to 0.4 of it, and some lie between.", "The hybrid's gaps of these glasses can miss those of real films by about 2 eV either way. Silica's is 9.9 eV against a measured 8.9 (Afanas'ev and Stesmans, 2000)."], "against_photoemission": "This very pair wasn't compared. In the check's Al₂O₃ on Si, the insulator's conduction edge over the channel's valence edge is 1.37 eV below the median of 4 series of measurements (whose values span 0.6 eV), and the barrier for holes is 1.87 eV above the median of 6 series of measurements (whose values span 1.0 eV). In the check's AlN on Si, the insulator's conduction edge over the channel's valence edge is 1.70 eV below one group's measured value, and the barrier for holes is 0.53 eV below what follows from that group's gap of the insulator. Nitrogen moves the valence edge, and this design may miss by another amount.", "this_stack": {"electron_barrier_ev": null, "hole_barrier_ev": null, "r2scan_gap_at_one_k_point_ev": 0.463}, "mean_of_all_stacks": {"electron_barrier_ev": null, "hole_barrier_ev": null, "percent_with_a_gap": 60.0}, "partly_crystallised": false, "strongest_bragg_peak_of_the_cations": 0.236, "mean_atom_of_the_channel_faces": {"bonds_to_insulator_anions": 1.938, "bonds_to_insulator_cations": 0.375, "bonds_along_the_face": 0.0, "share_with_under_four_bonds": 0.0}, "largest_force_left_ev_angstrom": 0.136, "quench_ps": 13.8, "structure_from_learned_potential": {"lattice_angstrom": [[10.99, 0.0, 0.0], [0.0, 10.99, 0.0], [0.0, 0.0, 32.353]], "sites_fractional": [["Si", 0.9774, 0.9845, 0.422], ["Si", 0.276, 0.2898, 0.422], ["Si", 0.9408, 0.4938, 0.4331], ["Si", 0.2938, 0.7865, 0.4306], ["Si", 0.4861, 0.0022, 0.4232], ["Si", 0.7729, 0.2636, 0.4239], ["Si", 0.5, 0.4805, 0.4297], ["Si", 0.7605, 0.7913, 0.431], ["Ge", 0.11, 0.392, 0.3876], ["Si", 0.37, 0.1334, 0.3812], ["Ge", 0.1273, 0.8656, 0.3861], ["Si", 0.3918, 0.6332, 0.3873], ["Ge", 0.624, 0.3672, 0.3821], ["Si", 0.8846, 0.1333, 0.3796], ["Ge", 0.6225, 0.8827, 0.3825], ["Si", 0.8595, 0.6355, 0.3854], ["Si", 0.008, 0.2578, 0.3395], ["Ge", 0.2456, 0.999, 0.3407], ["Si", 0.9983, 0.7452, 0.3419], ["Ge", 0.2532, 0.5104, 0.3433], ["Si", 0.4987, 0.2488, 0.3388], ["Ge", 0.7523, 0.0065, 0.3395], ["Si", 0.5035, 0.7515, 0.3401], ["Ge", 0.7473, 0.5026, 0.3405], ["Si", 0.1236, 0.1264, 0.2972], ["Si", 0.3764, 0.3736, 0.2972], ["Si", 0.1236, 0.6264, 0.2972], ["Si", 0.3764, 0.8736, 0.2972], ["Si", 0.6236, 0.1264, 0.2972], ["Si", 0.8764, 0.3736, 0.2972], ["Si", 0.6236, 0.6264, 0.2972], ["Si", 0.8764, 0.8736, 0.2972], ["Si", 0.9986, 0.0014, 0.2557], ["Si", 0.2514, 0.2486, 0.2557], ["Si", 0.9986, 0.5014, 0.2557], ["Si", 0.2514, 0.7486, 0.2557], ["Si", 0.4986, 0.0014, 0.2557], ["Si", 0.7514, 0.2486, 0.2557], ["Si", 0.4986, 0.5014, 0.2557], ["Si", 0.7514, 0.7486, 0.2557], ["Ge", 0.1236, 0.3736, 0.2132], ["Si", 0.3764, 0.1264, 0.2132], ["Ge", 0.1236, 0.8736, 0.2132], ["Si", 0.3764, 0.6264, 0.2132], ["Ge", 0.6236, 0.3736, 0.2132], ["Si", 0.8764, 0.1264, 0.2132], ["Ge", 0.6236, 0.8736, 0.2132], ["Si", 0.8764, 0.6264, 0.2132], ["Si", 0.9986, 0.2486, 0.1698], ["Ge", 0.2514, 0.0014, 0.1698], ["Si", 0.9986, 0.7486, 0.1698], ["Ge", 0.2514, 0.5014, 0.1698], ["Si", 0.4986, 0.2486, 0.1698], ["Ge", 0.7514, 0.0014, 0.1698], ["Si", 0.4986, 0.7486, 0.1698], ["Ge", 0.7514, 0.5014, 0.1698], ["Si", 0.1236, 0.1264, 0.1274], ["Si", 0.3764, 0.3736, 0.1274], ["Si", 0.1236, 0.6264, 0.1274], ["Si", 0.3764, 0.8736, 0.1274], ["Si", 0.6236, 0.1264, 0.1274], ["Si", 0.8764, 0.3736, 0.1274], ["Si", 0.6236, 0.6264, 0.1274], ["Si", 0.8764, 0.8736, 0.1274], ["Si", 0.9967, 0.0042, 0.0837], ["Si", 0.2529, 0.2532, 0.0842], ["Si", 0.9993, 0.5044, 0.087], ["Si", 0.2513, 0.753, 0.0846], ["Si", 0.5045, 0.9976, 0.0862], ["Si", 0.7559, 0.2449, 0.0844], ["Si", 0.4934, 0.504, 0.0859], ["Si", 0.7503, 0.7596, 0.0842], ["Ge", 0.1154, 0.3789, 0.0422], ["Si", 0.3974, 0.1331, 0.0455], ["Ge", 0.1326, 0.8878, 0.0415], ["Si", 0.3812, 0.6361, 0.0415], ["Ge", 0.6218, 0.3745, 0.0468], ["Si", 0.8857, 0.1326, 0.037], ["Ge", 0.6293, 0.8885, 0.0379], ["Si", 0.8935, 0.6453, 0.0462], ["Si", 0.027, 0.2423, 0.9913], ["Ge", 0.2517, 0.0378, 0.0013], ["Si", 0.0343, 0.7417, 0.9993], ["Ge", 0.2274, 0.5279, 0.0006], ["Si", 0.5286, 0.2411, 0.997], ["Ge", 0.7409, 0.0398, 0.9883], ["Si", 0.5309, 0.7332, 0.9989], ["Ge", 0.753, 0.5172, 0.0135], ["Al", 0.4111, 0.3025, 0.7652], ["Al", 0.1712, 0.6864, 0.7781], ["O", 0.732, 0.7438, 0.765], ["Al", 0.4519, 0.5794, 0.5834], ["Al", 0.2929, 0.7248, 0.8646], ["Al", 0.3258, 0.3621, 0.4974], ["Al", 0.1174, 0.9565, 0.7541], ["Al", 0.5953, 0.1544, 0.8231], ["O", 0.4044, 0.7398, 0.6931], ["Al", 0.8224, 0.8816, 0.501], ["Al", 0.9893, 0.862, 0.8314], ["Al", 0.7554, 0.8959, 0.6334], ["Al", 0.4196, 0.9064, 0.9263], ["O", 0.2065, 0.0638, 0.5265], ["O", 0.2799, 0.4376, 0.9543], ["O", 0.659, 0.6009, 0.7026], ["Al", 0.3948, 0.8404, 0.7508], ["N", 0.7641, 0.5398, 0.5319], ["Al", 0.1543, 0.2019, 0.802], ["O", 0.9122, 0.1922, 0.7297], ["O", 0.5238, 0.6222, 0.6295], ["N", 0.7866, 0.4492, 0.9606], ["Al", 0.8359, 0.4754, 0.5811], ["Al", 0.0671, 0.6786, 0.923], ["Al", 0.0655, 0.2035, 0.7124], ["N", 0.2491, 0.5048, 0.5137], ["Al", 0.2503, 0.7073, 0.7026], ["N", 0.9514, 0.5875, 0.8959], ["Al", 0.8884, 0.1421, 0.5461], ["Al", 0.3342, 0.661, 0.5216], ["N", 0.6585, 0.1869, 0.9673], ["O", 0.1028, 0.3531, 0.705], ["Al", 0.9984, 0.7987, 0.6766], ["Al", 0.3816, 0.4815, 0.9132], ["O", 0.1417, 0.8666, 0.5876], ["Al", 0.8734, 0.2549, 0.8452], ["Al", 0.9743, 0.5946, 0.8333], ["Al", 0.7862, 0.2804, 0.9436], ["Al", 0.3894, 0.579, 0.7707], ["O", 0.5534, 0.4435, 0.583], ["N", 0.546, 0.4701, 0.9119], ["O", 0.0069, 0.231, 0.5198], ["Al", 0.8734, 0.0485, 0.7054], ["N", 0.8926, 0.8009, 0.6315], ["N", 0.263, 0.3461, 0.7884], ["N", 0.1466, 0.1181, 0.7531], ["Al", 0.6481, 0.1406, 0.643], ["O", 0.3143, 0.9829, 0.9554], ["Al", 0.3436, 0.249, 0.8651], ["Al", 0.9232, 0.139, 0.625], ["Al", 0.0154, 0.3406, 0.5613], ["Al", 0.3619, 0.0957, 0.5414], ["O", 0.6554, 0.8956, 0.5891], ["O", 0.9847, 0.8002, 0.954], ["Al", 0.941, 0.9305, 0.9223], ["Al", 0.7784, 0.2274, 0.7549], ["N", 0.8785, 0.279, 0.5879], ["N", 0.8361, 0.3888, 0.4497], ["O", 0.2839, 0.1339, 0.8325], ["Al", 0.7157, 0.4278, 0.4906], ["Al", 0.5406, 0.1605, 0.9211], ["Al", 0.5004, 0.766, 0.6522], ["O", 0.0549, 0.0265, 0.9086], ["O", 0.5293, 0.9047, 0.7285], ["Al", 0.1502, 0.0268, 0.5784], ["Al", 0.1183, 0.1487, 0.4917], ["O", 0.8843, 0.9203, 0.7943], ["N", 0.3894, 0.2681, 0.5397], ["O", 0.3749, 0.3463, 0.6289], ["O", 0.4896, 0.4524, 0.7587], ["O", 0.2216, 0.253, 0.4702], ["N", 0.3675, 0.8788, 0.8715], ["Al", 0.6132, 0.7528, 0.7274], ["Al", 0.8236, 0.6947, 0.8836], ["Al", 0.2984, 0.2714, 0.5914], ["Al", 0.6335, 0.0344, 0.5577], ["N", 0.9686, 0.2825, 0.9418], ["Al", 0.5625, 0.063, 0.728], ["N", 0.9797, 0.0394, 0.5807], ["Al", 0.0732, 0.1787, 0.8978], ["N", 0.4354, 0.2428, 0.9551], ["Al", 0.2494, 0.7756, 0.6131], ["Al", 0.9161, 0.6251, 0.5227], ["Al", 0.2267, 0.4674, 0.8267], ["N", 0.482, 0.9871, 0.5402], ["O", 0.9043, 0.6881, 0.705], ["Al", 0.5017, 0.8452, 0.5665], ["N", 0.3838, 0.3835, 0.4438], ["O", 0.1562, 0.7477, 0.6599], ["N", 0.9766, 0.9101, 0.7196], ["O", 0.3994, 0.9299, 0.7963], ["O", 0.3903, 0.6341, 0.8951], ["Al", 0.6793, 0.1504, 0.4804], ["N", 0.6308, 0.619, 0.9921], ["O", 0.1444, 0.7409, 0.8821], ["Al", 0.4428, 0.2849, 0.6713], ["O", 0.0712, 0.4784, 0.8249], ["N", 0.584, 0.5194, 0.4712], ["Al", 0.7133, 0.9567, 0.8899], ["O", 0.6841, 0.6657, 0.9069], ["O", 0.4802, 0.7866, 0.9557], ["O", 0.3191, 0.4102, 0.8684], ["N", 0.6392, 0.9912, 0.8358], ["Al", 0.2783, 0.9732, 0.8329], ["N", 0.0129, 0.7192, 0.7959], ["N", 0.7645, 0.0511, 0.52], ["Al", 0.5493, 0.2943, 0.558], ["O", 0.0497, 0.0613, 0.4564], ["O", 0.4943, 0.7013, 0.7637], ["N", 0.1237, 0.6344, 0.9748], ["O", 0.767, 0.5351, 0.629], ["O", 0.1297, 0.9348, 0.8153], ["Al", 0.6226, 0.3858, 0.8701], ["N", 0.2463, 0.5727, 0.7359], ["O", 0.6014, 0.5185, 0.8343], ["O", 0.5543, 0.9995, 0.914], ["N", 0.7873, 0.0561, 0.651], ["O", 0.0201, 0.1239, 0.6666], ["N", 0.8696, 0.8544, 0.8762], ["N", 0.5915, 0.1647, 0.5921], ["O", 0.2311, 0.2234, 0.9043], ["Al", 0.9055, 0.4413, 0.9178], ["O", 0.3548, 0.3106, 0.7143], ["O", 0.6514, 0.288, 0.5132], ["Al", 0.6114, 0.4872, 0.6338], ["O", 0.5777, 0.3832, 0.6738], ["Al", 0.7896, 0.6611, 0.6672], ["N", 0.4951, 0.6892, 0.5409], ["N", 0.0326, 0.2205, 0.8439], ["N", 0.2546, 0.7236, 0.4763], ["Al", 0.632, 0.6437, 0.5064], ["N", 0.724, 0.0636, 0.7396], ["N", 0.8678, 0.8998, 0.4441], ["N", 0.5055, 0.1197, 0.6735], ["N", 0.7609, 0.1902, 0.8107], ["Al", 0.6177, 0.4552, 0.7233], ["N", 0.9971, 0.5135, 0.5626], ["Al", 0.8985, 0.7862, 0.7559], ["Al", 0.1693, 0.5156, 0.5665], ["N", 0.2266, 0.8211, 0.7447], ["N", 0.5216, 0.2365, 0.8666], ["O", 0.5521, 0.078, 0.4591], ["N", 0.7976, 0.0017, 0.9374], ["N", 0.2898, 0.6277, 0.8159], ["Al", 0.6567, 0.5463, 0.9433], ["O", 0.3853, 0.9021, 0.4399], ["O", 0.1657, 0.3532, 0.5802], ["Al", 0.7622, 0.0183, 0.7948], ["N", 0.1664, 0.1766, 0.9846], ["Al", 0.222, 0.4058, 0.732], ["O", 0.5758, 0.7441, 0.8413], ["Al", 0.4228, 0.0378, 0.6246], ["Al", 0.5475, 0.6195, 0.8773], ["Al", 0.2738, 0.2677, 0.954], ["O", 0.511, 0.1735, 0.7723], ["Al", 0.9714, 0.8583, 0.5821], ["N", 0.7863, 0.339, 0.8863], ["Al", 0.505, 0.8875, 0.8363], ["N", 0.919, 0.7896, 0.535], ["N", 0.4093, 0.861, 0.6173], ["Al", 0.154, 0.5939, 0.4778], ["N", 0.7057, 0.7697, 0.4797], ["N", 0.2846, 0.6328, 0.5827], ["Al", 0.6731, 0.6536, 0.8085], ["N", 0.29, 0.1042, 0.5992], ["N", 0.9957, 0.5784, 0.4726], ["O", 0.6609, 0.7977, 0.6685], ["O", 0.7269, 0.3694, 0.7442], ["O", 0.8129, 0.6263, 0.8329]]}, "structure_after_r2scan": {"lattice_angstrom": [[10.99, 0.0, 0.0], [0.0, 10.99, 0.0], [0.0, 0.0, 32.353]], "sites_fractional": [["Si", 0.9692, 0.9746, 0.4229], ["Si", 0.2698, 0.2792, 0.4224], ["Si", 0.9337, 0.4841, 0.4347], ["Si", 0.2895, 0.7748, 0.4309], ["Si", 0.4787, 0.993, 0.4245], ["Si", 0.7675, 0.2517, 0.4248], ["Si", 0.4935, 0.4694, 0.4308], ["Si", 0.7543, 0.7781, 0.4318], ["Ge", 0.1068, 0.3862, 0.3879], ["Si", 0.3667, 0.1262, 0.3814], ["Ge", 0.1241, 0.861, 0.3865], ["Si", 0.3898, 0.6259, 0.3871], ["Ge", 0.6207, 0.3608, 0.3823], ["Si", 0.8804, 0.1275, 0.3798], ["Ge", 0.619, 0.8774, 0.3828], ["Si", 0.8571, 0.6272, 0.3853], ["Si", 0.0034, 0.2525, 0.3398], ["Ge", 0.2427, 0.9948, 0.3407], ["Si", 0.9954, 0.7414, 0.3423], ["Ge", 0.2504, 0.5066, 0.3436], ["Si", 0.4949, 0.2443, 0.3391], ["Ge", 0.7492, 0.0021, 0.3397], ["Si", 0.5004, 0.7472, 0.3401], ["Ge", 0.7441, 0.4976, 0.3405], ["Si", 0.1236, 0.1264, 0.2972], ["Si", 0.3764, 0.3736, 0.2972], ["Si", 0.1236, 0.6264, 0.2972], ["Si", 0.3764, 0.8736, 0.2972], ["Si", 0.6236, 0.1264, 0.2972], ["Si", 0.8764, 0.3736, 0.2972], ["Si", 0.6236, 0.6264, 0.2972], ["Si", 0.8764, 0.8736, 0.2972], ["Si", 0.9986, 0.0014, 0.2557], ["Si", 0.2514, 0.2486, 0.2557], ["Si", 0.9986, 0.5014, 0.2557], ["Si", 0.2514, 0.7486, 0.2557], ["Si", 0.4986, 0.0014, 0.2557], ["Si", 0.7514, 0.2486, 0.2557], ["Si", 0.4986, 0.5014, 0.2557], ["Si", 0.7514, 0.7486, 0.2557], ["Ge", 0.1236, 0.3736, 0.2132], ["Si", 0.3764, 0.1264, 0.2132], ["Ge", 0.1236, 0.8736, 0.2132], ["Si", 0.3764, 0.6264, 0.2132], ["Ge", 0.6236, 0.3736, 0.2132], ["Si", 0.8764, 0.1264, 0.2132], ["Ge", 0.6236, 0.8736, 0.2132], ["Si", 0.8764, 0.6264, 0.2132], ["Si", 0.9986, 0.2486, 0.1698], ["Ge", 0.2514, 0.0014, 0.1698], ["Si", 0.9986, 0.7486, 0.1698], ["Ge", 0.2514, 0.5014, 0.1698], ["Si", 0.4986, 0.2486, 0.1698], ["Ge", 0.7514, 0.0014, 0.1698], ["Si", 0.4986, 0.7486, 0.1698], ["Ge", 0.7514, 0.5014, 0.1698], ["Si", 0.1236, 0.1264, 0.1274], ["Si", 0.3764, 0.3736, 0.1274], ["Si", 0.1236, 0.6264, 0.1274], ["Si", 0.3764, 0.8736, 0.1274], ["Si", 0.6236, 0.1264, 0.1274], ["Si", 0.8764, 0.3736, 0.1274], ["Si", 0.6236, 0.6264, 0.1274], ["Si", 0.8764, 0.8736, 0.1274], ["Si", 0.9985, 0.0, 0.0841], ["Si", 0.2531, 0.25, 0.0845], ["Si", 0.0006, 0.502, 0.0873], ["Si", 0.2522, 0.7494, 0.0849], ["Si", 0.5056, 0.9948, 0.0867], ["Si", 0.7555, 0.2417, 0.0847], ["Si", 0.4951, 0.5004, 0.0864], ["Si", 0.7509, 0.7567, 0.0844], ["Ge", 0.1128, 0.3715, 0.0425], ["Si", 0.3933, 0.1251, 0.046], ["Ge", 0.1291, 0.8781, 0.0414], ["Si", 0.3787, 0.6273, 0.0421], ["Ge", 0.6187, 0.367, 0.0466], ["Si", 0.883, 0.1244, 0.0376], ["Ge", 0.624, 0.8784, 0.038], ["Si", 0.89, 0.6375, 0.0464], ["Si", 0.0248, 0.2307, 0.993], ["Ge", 0.2505, 0.0246, 0.002], ["Si", 0.0313, 0.7291, 0.0004], ["Ge", 0.227, 0.5169, 0.0018], ["Si", 0.5244, 0.2304, 0.9978], ["Ge", 0.7385, 0.0242, 0.9901], ["Si", 0.5267, 0.7199, 0.9995], ["Ge", 0.7514, 0.5077, 0.0141], ["Al", 0.4021, 0.276, 0.7663], ["Al", 0.1635, 0.6604, 0.779], ["O", 0.7243, 0.7166, 0.7659], ["Al", 0.4426, 0.5604, 0.5839], ["Al", 0.2889, 0.6997, 0.8655], ["Al", 0.3197, 0.3454, 0.4981], ["Al", 0.1087, 0.9298, 0.7548], ["Al", 0.587, 0.1284, 0.8244], ["O", 0.3907, 0.7197, 0.6937], ["Al", 0.8156, 0.8659, 0.5017], ["Al", 0.9814, 0.8375, 0.8317], ["Al", 0.7448, 0.8738, 0.6345], ["Al", 0.4127, 0.8882, 0.9267], ["O", 0.1978, 0.0461, 0.5268], ["O", 0.2754, 0.4239, 0.9553], ["O", 0.6488, 0.5744, 0.704], ["Al", 0.3854, 0.8134, 0.7501], ["N", 0.7559, 0.5236, 0.5332], ["Al", 0.1471, 0.1752, 0.8037], ["O", 0.9052, 0.1651, 0.7332], ["O", 0.5094, 0.5975, 0.6315], ["N", 0.7826, 0.4328, 0.9615], ["Al", 0.8266, 0.4546, 0.5819], ["Al", 0.062, 0.66, 0.9245], ["Al", 0.0562, 0.1775, 0.7146], ["N", 0.2407, 0.4873, 0.514], ["Al", 0.2382, 0.6807, 0.7031], ["N", 0.947, 0.5679, 0.8974], ["Al", 0.8804, 0.1249, 0.5473], ["Al", 0.3275, 0.6418, 0.5216], ["N", 0.6531, 0.1702, 0.9691], ["O", 0.0919, 0.3272, 0.7071], ["Al", 0.987, 0.774, 0.677], ["Al", 0.3796, 0.4596, 0.9141], ["O", 0.132, 0.8477, 0.5888], ["Al", 0.8664, 0.2274, 0.8469], ["Al", 0.9696, 0.571, 0.8354], ["Al", 0.7816, 0.2633, 0.9457], ["Al", 0.3812, 0.5533, 0.7713], ["O", 0.5416, 0.4241, 0.5835], ["N", 0.5443, 0.4496, 0.9122], ["O", 0.0008, 0.2142, 0.5217], ["Al", 0.8663, 0.0244, 0.7061], ["N", 0.8819, 0.7796, 0.6322], ["N", 0.2544, 0.3203, 0.7898], ["N", 0.14, 0.0915, 0.7544], ["Al", 0.6369, 0.1177, 0.6426], ["O", 0.3128, 0.9738, 0.9552], ["Al", 0.3377, 0.2256, 0.8668], ["Al", 0.9129, 0.1182, 0.6263], ["Al", 0.0073, 0.322, 0.5635], ["Al", 0.3533, 0.0768, 0.5421], ["O", 0.644, 0.878, 0.5908], ["O", 0.9784, 0.7819, 0.9549], ["Al", 0.9336, 0.912, 0.9235], ["Al", 0.7693, 0.2004, 0.7567], ["N", 0.8712, 0.2597, 0.5896], ["N", 0.8297, 0.378, 0.4508], ["O", 0.2782, 0.1087, 0.8346], ["Al", 0.7079, 0.4127, 0.4916], ["Al", 0.5348, 0.1416, 0.923], ["Al", 0.489, 0.7427, 0.6533], ["O", 0.0489, 0.0094, 0.9134], ["O", 0.5222, 0.8785, 0.7289], ["Al", 0.1402, 0.0071, 0.5782], ["Al", 0.1112, 0.1352, 0.4926], ["O", 0.8749, 0.8936, 0.7949], ["N", 0.381, 0.2486, 0.5406], ["O", 0.365, 0.3239, 0.6304], ["O", 0.4802, 0.4257, 0.7595], ["O", 0.2157, 0.2372, 0.4701], ["N", 0.3618, 0.8556, 0.8719], ["Al", 0.6051, 0.7255, 0.7285], ["Al", 0.8193, 0.6751, 0.885], ["Al", 0.2904, 0.2522, 0.5919], ["Al", 0.6249, 0.0171, 0.5584], ["N", 0.9648, 0.2656, 0.943], ["Al", 0.5541, 0.0369, 0.7285], ["N", 0.9704, 0.0207, 0.582], ["Al", 0.067, 0.1594, 0.9003], ["N", 0.431, 0.2304, 0.9558], ["Al", 0.2379, 0.7529, 0.6137], ["Al", 0.9084, 0.6082, 0.5243], ["Al", 0.2207, 0.4424, 0.8283], ["N", 0.4728, 0.9686, 0.542], ["O", 0.8939, 0.6625, 0.7052], ["Al", 0.4924, 0.8265, 0.5677], ["N", 0.3767, 0.3726, 0.4441], ["O", 0.1447, 0.7228, 0.6605], ["N", 0.9676, 0.8842, 0.7205], ["O", 0.3903, 0.9022, 0.7962], ["O", 0.3877, 0.6113, 0.8956], ["Al", 0.6743, 0.136, 0.481], ["N", 0.6283, 0.6072, 0.992], ["O", 0.1418, 0.7156, 0.8833], ["Al", 0.4318, 0.2598, 0.6722], ["O", 0.0653, 0.4535, 0.8279], ["N", 0.5758, 0.5043, 0.473], ["Al", 0.702, 0.9366, 0.8917], ["O", 0.6777, 0.6474, 0.9069], ["O", 0.4719, 0.77, 0.9565], ["O", 0.3163, 0.3875, 0.8694], ["N", 0.6305, 0.9649, 0.8367], ["Al", 0.2718, 0.9481, 0.8333], ["N", 0.0056, 0.6935, 0.7967], ["N", 0.757, 0.0339, 0.5207], ["Al", 0.542, 0.2763, 0.5581], ["O", 0.0367, 0.0486, 0.4587], ["O", 0.4833, 0.6758, 0.7631], ["N", 0.1219, 0.6223, 0.9766], ["O", 0.7542, 0.5116, 0.6298], ["O", 0.1225, 0.9097, 0.8164], ["Al", 0.6191, 0.3617, 0.8711], ["N", 0.2378, 0.5466, 0.7369], ["O", 0.5997, 0.4923, 0.8346], ["O", 0.5476, 0.9813, 0.9152], ["N", 0.7765, 0.0344, 0.6522], ["O", 0.0061, 0.0985, 0.6691], ["N", 0.8672, 0.8337, 0.8772], ["N", 0.5903, 0.1505, 0.5916], ["O", 0.2243, 0.2059, 0.906], ["Al", 0.9012, 0.4214, 0.9187], ["O", 0.3448, 0.2839, 0.7155], ["O", 0.6445, 0.2726, 0.5137], ["Al", 0.5983, 0.4628, 0.6346], ["O", 0.5682, 0.3569, 0.6747], ["Al", 0.7776, 0.6355, 0.668], ["N", 0.4871, 0.6713, 0.5421], ["N", 0.0253, 0.1933, 0.8457], ["N", 0.2516, 0.7049, 0.4757], ["Al", 0.6255, 0.6286, 0.5076], ["N", 0.7155, 0.038, 0.7405], ["N", 0.8617, 0.8856, 0.4442], ["N", 0.4941, 0.0935, 0.6734], ["N", 0.7531, 0.1625, 0.8125], ["Al", 0.6086, 0.4282, 0.7242], ["N", 0.988, 0.4944, 0.5643], ["Al", 0.8906, 0.7602, 0.7566], ["Al", 0.1602, 0.4969, 0.5663], ["N", 0.2163, 0.7946, 0.7454], ["N", 0.5163, 0.2139, 0.8678], ["O", 0.5435, 0.0666, 0.4612], ["N", 0.7887, 0.9803, 0.9385], ["N", 0.2829, 0.6024, 0.8167], ["Al", 0.6522, 0.529, 0.9441], ["O", 0.3796, 0.8912, 0.4406], ["O", 0.1587, 0.3356, 0.5809], ["Al", 0.7532, 0.9915, 0.7957], ["N", 0.1641, 0.1646, 0.9873], ["Al", 0.2123, 0.3797, 0.7335], ["O", 0.5681, 0.717, 0.8402], ["Al", 0.4052, 0.011, 0.6269], ["Al", 0.5433, 0.595, 0.8773], ["Al", 0.2689, 0.2537, 0.9554], ["O", 0.503, 0.1479, 0.7731], ["Al", 0.961, 0.8401, 0.5834], ["N", 0.7821, 0.3161, 0.8876], ["Al", 0.4973, 0.8603, 0.8359], ["N", 0.9099, 0.7729, 0.5361], ["N", 0.3974, 0.8387, 0.6183], ["Al", 0.1496, 0.5753, 0.4763], ["N", 0.699, 0.754, 0.4802], ["N", 0.2755, 0.613, 0.5829], ["Al", 0.6706, 0.6267, 0.8097], ["N", 0.2794, 0.084, 0.5998], ["N", 0.9895, 0.5667, 0.4743], ["O", 0.651, 0.7712, 0.6692], ["O", 0.7168, 0.3412, 0.7452], ["O", 0.8089, 0.6036, 0.8348]]}, "definitions": "The barrier for holes is the channel's valence edge less the insulator's, and that for electrons is the insulator's conduction edge less the channel's. By our own rule, the glass's valence edge passes over one filled level for every 20 anions, which in oxides usually puts it 0.2 to 0.7 eV under the highest, and with nitrogen can put it further. Its conduction edge passes over up to as many empty levels that are spread over fewer than ten atoms.", "notes_on_the_results": {"why_null": "On silicon, melts by this potential put the conduction edges of Al₂O₃, AlN and ZrO₂ 0.9 to 1.7 eV below those from internal photoemission. Si₃Ge wasn't compared, but its faces are mostly silicon, so its barriers are left null too where the cations are mostly Al or mostly Zr."}, "run_times": ["r²SCAN and HSE06 on the channel's crystal in our DFT code (8 atoms): 120 s on 16 vCPUs (Intel Xeon).", "melt, quench and vibrations of the glass with PET-MAD, 6 runs (132 atoms): 2,852 to 2,933 s each on 4 vCPUs (AMD EPYC).", "r²SCAN relaxation of the glass in our DFT code, 6 runs (132 atoms): 133 to 817 s each on 16 vCPUs (AMD EPYC, Intel Xeon).", "levels of the glass in our DFT code, once with HSE06 and twice with dielectric-dependent PBE0, 6 runs (132 atoms): 118 to 254 s each on 16 vCPUs (AMD EPYC, Intel Xeon).", "melt and quench of the insulator on the channel with PET-MAD, 10 runs (257 atoms): 1,150 to 2,511 s each on 16 vCPUs (AMD EPYC).", "r²SCAN relaxation of the stack in our DFT code, 10 runs (257 atoms): 114 to 395 s each on 16 vCPUs (AMD EPYC, Intel Xeon)."]}